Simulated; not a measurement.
{"formula": "Tl2NiPd3Se6", "space_group": "P-3m1", "property": "spin–orbit splittings at the band edges", "method": {"name": "r²SCAN with spin–orbit coupling", "program": "dft", "known_error": "In our tests on 11 semiconductors with no atom heavier than tellurium, r²SCAN's split-off energies were typically 5% under the measured ones (in Carrier and Wei, arXiv:cond-mat/0403409), while its gaps are usually too narrow, and its spin splittings have had only one test against measurement (Sakano et al., arXiv:1205.3005)."}, "notes": ["The bands, and so the gap, were made self-consistent with spin–orbit coupling, with no atom moved.", "The crystal has an inversion, which with time reversal keeps every level twofold, so no band's spins are split.", "Coordinates of k are in the reciprocal axes of the conventional cell."], "caution": "The crystal's structure or ground state is in some doubt; see the notes after the results.", "structure": {"cell": {"a": 7.26, "c": 5.997}, "sites": [["Tl", "2d", "1/3", "2/3", 0.3616], ["Ni", "1a", 0, 0, 0], ["Pd", "3e", 0.5, 0, 0], ["Se", "6i", 0.1626, 0.8374, 0.7882]], "relaxed_in": "r²SCAN", "starting_structure": "a calculated one from the Open Quantum Materials Database"}, "values": {"r²SCAN_gap_without_the_coupling_eV": 0.29, "r²SCAN_gap_with_the_coupling_eV": 0.23, "valence_top_at": "M", "conduction_bottom_at": "near k = (0, 0.4, 0.08)", "valence_spin_splitting_meV": 0, "valence_spin_splitting_coefficient_α_eV_Å": 0, "conduction_spin_splitting_meV": 0, "conduction_spin_splitting_coefficient_α_eV_Å": 0}, "ground_state": {"method": "r²SCAN", "program": "dft", "energy_above_hull_meV_per_atom": 0, "magnetic_order": "none"}, "notes_on_the_results": {"notes": ["Without the coupling, neither edge is a threefold level that lies clear of the other bands, so no split-off energy is given.", "The remaining notes are on the crystal's structure and ground state.", "Without spin–orbit coupling, a narrow gap in r²SCAN of a compound of Sb, Te, Hg or Tl can be too wide as well as too narrow."]}, "run_times": {"this_property": ["r²SCAN+SOC single point with band energies (12 atoms, 80 k-points, with a search for the band edges over many further k-points): 24 s on 16 vCPUs (Intel Xeon)."]}}